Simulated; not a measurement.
{"formula": "Nb4Cr2Al3C3", "space_group": "C2/c", "property": "relaxed structure and formation energy", "method": {"name": "r²SCAN", "program": "dft", "known_error": "On magnetic metals in our tests, it missed measured formation enthalpies by 0.08 eV per atom and volumes by 2% on average. Its competing phases and elements may have used any of our builds. Put on one zero, their energies agreed within 0.13 meV per atom in nine of ten, but about one magnetic run in fifty ended in another state."}, "notes": ["A learned potential took the relaxation's first steps, and DFT finished it. No distortion of lower symmetry was looked for, except any that an order of spins or orbitals brings, so the crystal may be unstable against one.", "The hull is built from a list of measured and predicted phases of these elements, in the same method. Most of those were relaxed by a learned potential and then loosely by DFT, which in a few left the potential's cell as it was.", "In our tests the cohesive energies of 22 transition metals missed by 0.4 eV per atom on average, and a compound carries its elements' errors in proportion.", "The states at the Fermi level are averaged over about 0.1 eV.", "A label such as Nb1 counts that element's sites, in the structure's order.", "The formation energy is relative to bcc Nb, antiferromagnetic bcc Cr, fcc Al and graphite.", "Our list of phases has no other structure of this formula, so none was compared.", "r²SCAN puts the magnetic metals Cr, Fe and Co too low in energy beside many of their compounds, so one that has been made can seem unstable, most of all where that element is among its competing phases. In our tests, the formation energies of CoSb, Co₂P, Zr₂Co, HfCo₂, FeGe, FeSi and Cr₃Si lay about 0.1 to 0.2 eV per atom above measured ones, but those of Pt's alloys with Cr or Fe (CrPt₃, FePt, FePt₃ and Fe₃Pt) lay about as far below.", "r²SCAN can give a metal moments that are too large, or that the real one lacks, and can choose the wrong order."], "caution": "Some of these results are doubtful; see the notes after them.", "values": {"formation_energy_eV_per_atom": -0.405, "energy_above_hull_meV_per_atom": 115, "cohesive_energy_eV_per_atom": 5.93, "band_gap_eV": 0.0, "states_at_fermi_level_per_eV_per_atom": 0.34, "unenhanced_sommerfeld_coefficient_mJ_per_K2_per_mol_of_atoms": 0.81, "density_g_per_cm3": 6.04, "volume_Å3_per_atom": 13.58, "magnetic_order": "antiferromagnetic", "kind_of_order_is_decided_in_this_method": true, "net_moment_μB_per_formula_unit": 0.0, "dimensions_of_bonding": 3, "is_polar": false, "nearest_neighbours_Å": {"Cr–C": 2.06, "Nb–C": 2.14, "Cr–Al": 2.74}, "neighbours": {"Nb1 and Nb2": "3 C at 2.14 to 2.18 Å, 3 Al at 2.82 to 2.83 Å, 4 Cr at 2.94 to 3.07 Å and 5 Nb at 3.02 to 3.06 Å", "Cr": "3 C (1 at 2.06, 1 at 2.07 and 1 at 2.10 Å), 3 Al (1 at 2.74 and 2 at 2.76 Å), 1 Cr at 2.86 Å and 8 Nb at 2.94 to 3.07 Å", "Al1 and Al2": "2 Cr at 2.74 to 2.76 Å, 6 Al (2 at 2.79 and 4 at 3.19 to 3.20 Å) and 4 Nb at 2.82 to 2.83 Å [anticuboctahedron]", "C1": "2 Cr at 2.10 Å and 4 Nb at 2.14 Å [CCr₂Nb₄ octahedron]", "C2": "2 Cr at 2.06 and 2.07 Å and 4 Nb (1 at 2.14, 1 at 2.15 and 2 at 2.18 Å) [CCr₂Nb₄ octahedron]"}, "lowest_mixture_of_other_formulas": [{"formula": "Nb6C5", "space_group": "P3_112", "share_of_atoms": 0.55, "formation_energy_eV_per_atom": -0.702, "structure_is_by_analogy": true}, {"formula": "CrAl", "space_group": "Pm-3m", "share_of_atoms": 0.289, "formation_energy_eV_per_atom": -0.232, "structure_is_by_analogy": true}, {"formula": "NbAl3", "space_group": "I4/mmm", "share_of_atoms": 0.133, "formation_energy_eV_per_atom": -0.481, "structure_is_from": "the Materials Project"}, {"formula": "Cr4Al", "space_group": "I4/m", "share_of_atoms": 0.028, "formation_energy_eV_per_atom": -0.113, "structure_is_from": "Alexandria"}], "energy_above_that_mixture_meV_per_atom": 115}, "structure": {"cell": {"a": 9.176, "b": 5.28, "c": 13.798, "beta": 102.78}, "sites": [["Nb", "8f", 0.1137, 0.0852, 0.091], ["Nb", "8f", 0.2201, 0.0833, 0.409], ["Cr", "8f", 0.0541, 0.4168, 0.9159], ["Al", "4e", 0, 0.8901, 0.25], ["Al", "8f", 0.152, 0.4325, 0.2499], ["C", "4c", 0.25, 0.25, 0], ["C", "8f", 0.0814, 0.2556, 0.5001]], "relaxed_in": "r²SCAN", "before_relaxation": {"source": "a calculated one from the Open Quantum Materials Database", "space_group": "C2/c", "cell": {"a": 9.204, "b": 5.311, "c": 13.623, "beta": 103.06}, "sites": [["Nb", "8f", 0.1145, 0.083, 0.0924], ["Nb", "8f", 0.2189, 0.0831, 0.4076], ["Cr", "8f", 0.0563, 0.4172, 0.9205], ["Al", "4e", 0, 0.8781, 0.25], ["Al", "8f", 0.1482, 0.4341, 0.2496], ["C", "4c", 0.25, 0.25, 0], ["C", "8f", 0.08, 0.2598, 0.5]]}}, "notes_on_the_results": {"notes": ["Through its 3 C, each Nb shares edges with 2 Nb and 1 Cr, and corners with 5 Nb (Nb–C–Nb 90 to 180°) and 4 Cr. Through its 3 C, Cr shares edges with 2 Nb and 1 Cr, and corners with 8 Nb and 1 Cr (Cr–C–Cr 180°). That count leaves out Al.", "In its magnetic order, a distortion shifts atoms by up to 0.01 Å, which is averaged out in the structure that is given."]}, "run_times": {"relaxation_and_ground_state": ["The learned potential PET-OMat, first guess at the structure, which DFT may not use (24 atoms): 7 s on 4 vCPUs (AMD EPYC).", "r²SCAN single point, 23 runs: from 10 s (24 atoms, 120 k-points, spin-polarised, light settings) to 3.1 min (48 atoms, 160 k-points, spin-polarised) on 16 vCPUs, summing to 18 min.", "r²SCAN relaxation, 4 runs (6 steps): from 19 s (24 atoms, 120 k-points, spin-polarised) to 1.8 min (48 atoms, 72 k-points, spin-polarised) on 16 vCPUs, summing to 3.1 min.", "r²SCAN single point with band energies (48 atoms, 160 k-points, bands at 226 k-points, spin-polarised): 99 s on 16 vCPUs (AMD EPYC).", "Together these used 6.0 vCPU-hours."]}}